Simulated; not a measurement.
{"formula": "LuTiO3", "space_group": "Cc", "property": "surface energy and band edges", "of": {"face": "(0 1 0)", "terminations": ["Ti2O3, with 3 O at 0.23 Å beneath it as cut", "Ti2O3, with 3 O at 0.23 Å beneath it as cut"]}, "method": {"name": "r²SCAN+U (U = 1.4 eV on Ti) on a slab", "program": "dft"}, "notes": ["The slab's two sides end in the same planes, but their atoms may lie differently, so its energy and stress are their means, and any pair of numbers has one for each.", "In the slab, the orbitals that have a U started from the crystal's own filling. The free atoms were slightly shaken. The outer ions' other fillings weren't searched, and one may lie lower.", "The slab is bare and stoichiometric. A learned potential (PET-OMat) chose its cut and starting positions, from which r²SCAN+U relaxed it.", "The remaining notes are on the crystal's structure and ground state.", "r²SCAN+U can choose the wrong magnetic order, or give one to a crystal that really has none.", "A U can give moments to a compound with one d electron that really has none, as it does the metal SrVO₃, and VO₂, whose ions really pair."], "caution": "Some of these results are doubtful; see the notes after them.", "values": {"mean_surface_energy_J_per_m2": null, "ionisation_energy_eV": null, "electron_affinity_eV": null}, "structure": {"cell": {"a": 10.385, "b": 5.989, "c": 11.792, "beta": 90.39}, "sites": [["Lu", "4a", 0, 0.0035, 0], ["Lu", "4a", 0.1619, 0.4967, 0.4563], ["Lu", "4a", 0.328, 0.0053, 0.0021], ["Ti", "4a", 0.1852, 0.1874, 0.7325], ["Ti", "4a", 0.3307, 0.384, 0.2326], ["Ti", "4a", 0.4721, 0.1896, 0.7332], ["O", "4a", 0.0061, 0.0061, 0.7134], ["O", "4a", 0.0082, 0.347, 0.0707], ["O", "4a", 0.1553, 0.4873, 0.2599], ["O", "4a", 0.1634, 0.1467, 0.9023], ["O", "4a", 0.1647, 0.1937, 0.561], ["O", "4a", 0.317, 0.357, 0.0684], ["O", "4a", 0.3311, 0.0185, 0.2086], ["O", "4a", 0.346, 0.3199, 0.3925], ["O", "4a", 0.4795, 0.1804, 0.8968]], "relaxed_in": "r²SCAN+U (U = 1.4 eV on Ti)", "starting_structure": "a guess, made by putting other elements into another crystal's structure, and relaxing or resizing it with learned potentials", "slab": {"atoms": 120, "thickness_A": 12.0, "surface_cell": {"a": 10.39, "b": 11.79, "gamma": 90.4}}}, "ground_state": {"method": "r²SCAN+U", "program": "dft", "energy_above_hull_meV_per_atom": 10, "magnetic_order": "ferromagnetic", "kind_of_order_is_decided_in_this_method": false}, "notes_on_the_results": {"notes": ["Those differ slightly, which adds to the error of any difference between the runs, and can by itself fail a check.", "The slab, or the cell that it's set against, may not have kept the crystal's state of spins and orbitals. More than 3.5 Å below the face, neighbouring atoms move 0.7 Å against each other as the slab relaxes, so it may no longer be a piece of this crystal. So its figures are unreliable, and none is given as a value.", "The cut breaks 9.8 Lu–O (2.19 to 2.35 Å), 4.9 Ti–O (1.94 to 2.21 Å) and 3.3 Ti–Ti (2.95 to 2.98 Å) bonds per nm², for the two new faces together.", "The remaining notes are on the crystal's structure and ground state.", "Learned potentials relaxed some other structures of this formula and put them higher, and DFT didn't calculate them, so one may still be lower.", "The magnetic order is undecided, since the lowest states are too close to rank with confidence."], "on_the_method": {"known_error": "None applies, since it gives no value."}}, "run_times": {"this_property": ["The learned potential PET-OMat, first guess at the structure, which DFT may not use (30 atoms): 10 s on 4 vCPUs (AMD EPYC).", "The learned potential PET-OMat, screening and relaxations of candidate slabs, 9 runs: from 10 s (at most 96 atoms) to 7.4 min (at most 96 atoms, 11 faces) on 16 vCPUs (AMD EPYC), summing to 23 min.", "r²SCAN+U single point, 16 runs (spin-polarised): from 48 s (30 atoms, 75 k-points) to 30 min (180 atoms, 9 k-points, cell with vacuum) on 16 vCPUs (Intel Xeon), summing to 2.8 h.", "r²SCAN+U single point, 4 runs (spin-polarised, cell with vacuum): from 14 min (90 atoms, 50 k-points) to 2.7 h (180 atoms, 30 k-points) on 32 vCPUs (Intel Xeon), summing to 6.8 h.", "r²SCAN+U single point, 4 runs (spin-polarised, cell with vacuum): from 84 min to 2.6 h (both of those: 150 atoms, 15 k-points) on 32 vCPUs (Intel Xeon), summing to 8.3 h.", "r²SCAN+U single point (60 atoms, 25 k-points, spin-polarised, cell with vacuum): 54 min on 16 vCPUs (Intel Xeon).", "r²SCAN+U relaxation in a fixed cell, 5 runs (spin-polarised): from 4.8 min (30 atoms, 108 k-points, 6 steps) to 69 min (120 atoms, 6 k-points, cell with vacuum, 28 steps) on 16 vCPUs (Intel Xeon), summing to 2.2 h.", "r²SCAN+U relaxation in a fixed cell, 3 runs (spin-polarised, cell with vacuum): from 22 min (90 atoms, 8 k-points, 17 steps) to 45 min (180 atoms, 6 k-points, 9 steps) on 32 vCPUs (Intel Xeon), summing to 96 min.", "r²SCAN+U single point with band energies, 3 runs (spin-polarised): from 28 s (30 atoms, 24 k-points, bands at 1 k-point) to 17 min (180 atoms, 9 k-points, bands at 14 k-points, cell with vacuum) on 16 vCPUs, summing to 18 min.", "r²SCAN+U single point, out of memory (150 atoms, 50 k-points, spin-polarised, cell with vacuum): 31 s on 32 vCPUs (Intel Xeon).", "HSE06 single point with band energies (30 atoms, 24 k-points, bands at 3 k-points, spin-polarised): 2.2 min on 16 vCPUs (AMD EPYC).", "Together these used 643 vCPU-hours.", "These runs were for 8 cuts of its faces together."]}}